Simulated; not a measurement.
{"formula": "InO(OH)", "space_group": "Pmn2_1", "property": "piezoelectric response", "method": {"name": "r²SCAN, from the Berry phases and stresses of strained cells, the Born charges and the vibrations at Γ, at 0 K", "program": "dft", "known_error": "In our tests of r²SCAN on three crystals like wurtzite, d₃₃ was 2 to 20% from the measured one, and a soft crystal's coefficients, or those whose electrons' and atoms' parts largely cancel, can be much further off."}, "notes": ["The H nuclei's zero-point motion is left out, and can change the response greatly where a hydrogen bond is short or a group of atoms turns easily.", "The coefficients are the independent ones of one domain, in Voigt's notation, with x along a and y in the plane of a and b. e is for a held strain, and d for a free crystal. Both change sign in the inverted crystal.", "The remaining notes are on the crystal's structure and ground state.", "The gap in r²SCAN is typically 20 to 30% too narrow, by our tests."], "values": {"largest_longitudinal_e_C_per_m2": 1.09, "largest_longitudinal_d_pC_per_N": 5.0, "largest_shear_d_pC_per_N": 5.7, "size_of_hydrostatic_d_pC_per_N": 4.7, "largest_longitudinal_g_mV_m_per_N": 51.0, "largest_thickness_coupling_k2_percent": 5.5, "largest_shear_thickness_coupling_k2_percent": 2.3, "largest_clamped_film_e31f_C_per_m2": 0.55, "largest_harvesting_figure_GPa": 3.8, "e_C_per_m2": {"e15": -0.21, "e24": 0.25, "e31": 0.18, "e32": 0.57, "e33": 1.09}, "d_pC_per_N": {"d15": -3.8, "d24": 2.5, "d31": -1.4, "d32": 1.1, "d33": 5.0}, "elastic_constants_GPa": {"C11": 255, "C12": 81.0, "C13": 89.9, "C22": 192, "C23": 94.6, "C33": 225, "C44": 101, "C55": 54.7, "C66": 56.6}}, "structure": {"cell": {"a": 3.294, "b": 4.604, "c": 5.294}, "sites": [["In", "2a", 0, 0.2261, 0], ["O", "2a", 0, 0.0217, 0.3614], ["O", "2a", 0, 0.4842, 0.6377], ["H", "2a", 0, 0.3065, 0.5227]], "relaxed_in": "r²SCAN", "starting_structure": "a measured one from the Crystallography Open Database"}, "ground_state": {"method": "r²SCAN", "program": "dft", "energy_above_hull_meV_per_atom": 0, "magnetic_order": "none"}, "notes_on_the_results": {"notes": ["The longitudinal e is largest in size along c, at +1.09 C/m². Of that, −0.03 comes from the electrons with the atoms held, and +1.12 from the atoms' shifts, to which the vibration at 276 cm⁻¹ (80% O and 20% In, by kinetic energy) gives +0.83.", "A plate's most nearly longitudinal thickness vibration has a coupling k² of up to 5.5%, with the plate's normal along c. Along it, the static permittivity with the cell held is 10.3, and the stiffness against stretching is 225 GPa. A shear thickness vibration's k² is up to 2.3%, with the normal along (x, y, z) = (0.57, 0.00, 0.82). Its motion is along (x, y, z) = (0.83, 0.00, −0.55), with an e of 0.38 C/m² in size and a stiffness at zero field of 72.5 GPa. The static permittivity along that normal is 9.8.", "In a film that its substrate holds in the plane, the transverse coefficient e₃₁,f, which is the charge on its faces for a stretch in the plane, is up to 0.55 C/m² in size, with the film's normal along (x, y, z) = (0.86, 0.00, 0.52). With that normal, e₃₁,f is +0.55 C/m² for a stretch along (x, y, z) = (−0.52, 0.00, 0.86), against +0.25 for one across that. Of the +0.55, −0.10 comes from the electrons with the atoms held, and +0.65 from the atoms' shifts, to which the vibration at 403 cm⁻¹ (87% O and 12% In, by kinetic energy) gives +0.37. The harvesting figure e₃₁,f²/ε is up to 3.8 GPa, with the normal along (x, y, z) = (0.86, 0.00, 0.50), where the film's relative permittivity is 9.2.", "In size, the largest longitudinal d is 5.0 pC/N, along c. The largest voltage coefficient g of a plate with electrodes on its faces, which is d over the free crystal's permittivity, both along its normal, is 51.0 mV m/N, along c. The largest shear coefficient of any cut is 5.7 pC/N in size, with the field along (x, y, z) = (0.52, 0.00, 0.85), and the shear in a plane that contains the field. The hydrostatic coefficient, which is the polarisation that an equal pressure on all sides gives, is 4.7 pC/N in size. For a field along the polar axis, in whichever sense gives the larger result, the least of the three principal strain coefficients is −1.4 pC/N."]}, "run_times": {"this_property": ["r²SCAN DFPT Γ-point phonons, permittivity and Born charges with their ground state (8 atoms, 200 k-points, further k-points of its own for the field's response): 20 s on 16 vCPUs (AMD EPYC).", "r²SCAN single point with Berry-phase polarisation, 7 runs (8 atoms, 240 k-points): 8 to 11 s each on 4 vCPUs (AMD EPYC), summing to 69 s.", "Together these used 9.9 vCPU-minutes."]}}